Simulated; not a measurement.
{"formula": "Li4P2O7", "space_group": "C2/c", "property": "electric field gradients and quadrupole couplings", "method": {"name": "r²SCAN", "program": "dft", "known_error": "In our tests on 74 crystals, 83 quadrupole couplings of various elements lay typically 10% from the measured ones, and within 25% four times in five, though small ones can be far off."}, "notes": ["The gradients are for atoms at rest. Vzz is the tensor's principal value of largest size. A coupling is the size of eQVzz/h, for the isotope's tabulated quadrupole moment Q (Stone, IAEA, INDC(NDS)-0833, 2021). A site's number counts its element's sites in the structure's order.", "The remaining notes are on the crystal's structure and ground state.", "The gap in r²SCAN is typically 20 to 30% too narrow, by our tests."], "caution": "Some of these results are doubtful; see the notes after them.", "structure": {"cell": {"a": 12.98, "b": 5.104, "c": 8.974, "beta": 104.28}, "sites": [["Li", "8f", 0.0813, 0.1563, 0.0428], ["Li", "8f", 0.2346, 0.11, 0.8521], ["P", "8f", 0.1054, 0.3689, 0.3597], ["O", "4e", 0, 0.4976, 0.25], ["O", "8f", 0.0687, 0.1848, 0.4674], ["O", "8f", 0.1641, 0.3924, 0.9397], ["O", "8f", 0.1664, 0.2271, 0.2577]], "relaxed_in": "r²SCAN", "starting_structure": "a calculated one from the Materials Project"}, "values": {"sites": {"Li1": {"Vzz_1e21_V_per_m2": -0.075, "asymmetry": 0.92, "Vzz_axis": "at 35° to its shortest bond (to O)", "isotope": "7Li", "quadrupole_coupling_size_MHz": 0.072, "highest_NQR_line_MHz": 0.041}, "Li2": {"Vzz_1e21_V_per_m2": -0.092, "asymmetry": 0.76, "Vzz_axis": "at 34° to its shortest bond (to O)", "isotope": "7Li", "quadrupole_coupling_size_MHz": 0.089, "highest_NQR_line_MHz": 0.049}, "P": {"Vzz_1e21_V_per_m2": 5.97, "asymmetry": 0.21}, "O1": {"Vzz_1e21_V_per_m2": 12.8, "asymmetry": 0.42, "isotope": "17O", "quadrupole_coupling_size_MHz": 7.94, "highest_NQR_line_MHz": 2.3}, "O2": {"Vzz_1e21_V_per_m2": 7.9, "asymmetry": 0.2, "isotope": "17O", "quadrupole_coupling_size_MHz": 4.89, "highest_NQR_line_MHz": 1.45}, "O3": {"Vzz_1e21_V_per_m2": 8.16, "asymmetry": 0.09, "isotope": "17O", "quadrupole_coupling_size_MHz": 5.05, "highest_NQR_line_MHz": 1.51}, "O4": {"Vzz_1e21_V_per_m2": 8.45, "asymmetry": 0.18, "isotope": "17O", "quadrupole_coupling_size_MHz": 5.23, "highest_NQR_line_MHz": 1.56}}}, "ground_state": {"method": "r²SCAN", "program": "dft", "energy_above_hull_meV_per_atom": 0, "magnetic_order": "none"}, "notes_on_the_results": {"notes": ["Where the asymmetry is near 1, Vzz's sign and axis say little.", "The remaining notes are on the crystal's structure and ground state.", "The crystal's relaxation began in space group P2_1/c with 52 atoms in the primitive cell, and ended within 0.03 Å of the higher symmetry of space group C2/c."]}, "run_times": {"this_property": ["r²SCAN single point with electric field gradients (26 atoms, 162 k-points): 9 s on 16 vCPUs (AMD EPYC)."]}}